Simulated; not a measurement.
{"formula": "BiAlTeO6", "space_group": "P312", "property": "band gap under pressure", "method": {"name": "r²SCAN, from cells of slightly less and more volume with the shape and atoms relaxed, at 0 K", "program": "dft", "known_error": "In our tests of r²SCAN on nine mostly stiff crystals without moments, the gap's dE/d ln V was on average 1.0 eV from the measured one and its dE/dP 7 meV per GPa, though a soft crystal's error per GPa can be many times that."}, "notes": ["The slopes leave out spin–orbit coupling, which can change them.", "The remaining notes are on the crystal's structure and ground state.", "With spin–orbit coupling a gap in r²SCAN is usually too narrow, so it needn't be nearer the real one than the gap without."], "structure": {"cell": {"a": 5.078, "c": 5.019}, "sites": [["Bi", "1a", 0, 0, 0], ["Al", "1d", "1/3", "2/3", 0.5], ["Te", "1f", "2/3", "1/3", 0.5], ["O", "6l", 0.0024, 0.3749, 0.2893]], "relaxed_in": "r²SCAN", "starting_structure": "a calculated one from the Open Quantum Materials Database"}, "values": {"gap_slope_with_pressure_meV_per_GPa": 9.3, "gap_slope_with_log_volume_eV": -1.41, "least_direct_gap_slope_with_log_volume_eV": -1.18, "hydrostatic_bulk_modulus_GPa": 152}, "ground_state": {"method": "r²SCAN", "program": "dft", "energy_above_hull_meV_per_atom": 0, "band_gap_eV": 3.11, "band_gap_with_spin_orbit_eV": 2.51, "magnetic_order": "none"}, "notes_on_the_results": {"notes": ["With 2% less and more volume (steps of 0.02 in ln V), and the shape and atoms relaxed, the pressure changes by +3.17 and −2.91 GPa, which is a bulk modulus of 152 GPa. Each 1% of volume changes a by 0.24% and c by 0.52%.", "The r²SCAN gap changes by +26 meV when squeezed and by −31 meV when stretched, so dE/d ln V is −1.41 eV and dE/dP is 9.3 meV per GPa.", "The least direct gap changes by +21 meV when squeezed and by −26 meV when stretched, so its dE/d ln V is −1.18 eV and its dE/dP is 7.7 meV per GPa.", "The remaining notes are on the crystal's structure and ground state.", "Without spin–orbit coupling, a wide gap in r²SCAN of an oxide of Bi is typically within about 10% of the measured edge of absorption."]}, "run_times": {"this_property": ["r²SCAN relaxation in a fixed cell, 5 runs (9 atoms, 8×8×8 k-mesh): from 6 s (1 step) to 14 s (4 steps) on 16 vCPUs (AMD EPYC), summing to 50 s.", "r²SCAN single point with band energies, 3 runs (9 atoms, 96 k-points, bands at 37 k-points): 13 to 15 s each on 4 vCPUs (AMD EPYC), summing to 42 s.", "Together these used 16 vCPU-minutes."]}}